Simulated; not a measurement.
{"formula": "Pd5AuP", "space_group": "P4/mmm", "property": "orbital make-up of the electronic states", "method": {"name": "r²SCAN, with Löwdin's projections of the states", "program": "our DFT code", "known_error": "In our tests on 61 crystals, our DFT code and VASP agreed within 0.05 eV on a centre and 1 point on a share nine times in ten, but another choice of orbitals often changes a share by 10 to 60% of itself, and typically moves a centre by 0.1 eV, or by 0.3 for an early metal's d and 0.7 for a metal's p."}, "notes": ["Our DFT code projects the states on free atoms' orbitals, made orthogonal by Löwdin's method, and our own script averages over energy, so counts and shares are approximate.", "A shell's centre is the mean energy of the middle 80% of its filled states, over all its element's atoms, and its marks are the means around their 10% and 90% points. Its count includes its share of the bonds, so a formally empty shell has one too.", "Energies are from the Fermi level, and states are counted down to −12 eV, or −17 for P 3p. A shell may have gaps between its marks, so its centre is a mean and needn't be a level. Weight in a distant band can pull a mark far out, and the centre too.", "Densities of states are of both spins, and are converged to about 5%, except beside narrow peaks and in dips. Those at the Fermi level are averaged over about 0.1 eV, so beside a steep edge they take in its tail.", "The rest of the states lies in shells that aren't named, such as most elements' outer s, or in no orbital, as between the atoms. Most metals' empty p shells aren't projected on, so their neighbours' counts and shares take in part of that weight.", "These states are calculated without spin–orbit coupling, which would split Au 5d."], "structure": {"cell": {"a": 3.931, "c": 6.936}, "sites": [["Pd", "1a", 0, 0, 0], ["Pd", "4i", 0, 0.5, 0.3], ["Au", "1c", 0.5, 0.5, 0], ["P", "1b", 0, 0, 0.5]], "relaxed_in": "r²SCAN", "starting_structure": "a calculated one, made by putting other elements into a structure from the Materials Project or the Crystallography Open Database and relaxing it with the learned potential PET-OMat"}, "values": {"filled_shells": {"Pd 4d": {"electrons_per_atom": 9.3, "centre_eV": -2.82, "lower_mark_eV": -5.3, "upper_mark_eV": -0.9}, "Au 5d": {"electrons_per_atom": 9.7, "centre_eV": -3.98, "lower_mark_eV": -5.2, "upper_mark_eV": -1.3}, "P 3p": {"electrons_per_atom": 3.3, "centre_eV": -5.61, "lower_mark_eV": -6.8, "upper_mark_eV": -1.6}}, "states_at_the_fermi_level_per_eV_per_atom": 0.43, "mean_states_per_eV_per_atom_in_ranges_from_the_fermi_level": {"−1.5 to 0 eV": 1.2, "−0.3 to 0 eV": 0.48, "0 to 0.3 eV": 0.41, "0 to 1.5 eV": 0.32}, "shares_at_the_fermi_level_percent": {"Pd 4d": 53, "P 3p": 14, "Au 5d": 9, "the rest": 23}, "states_at_the_fermi_level_per_eV_per_atom_of_its_element": {"Pd 4d": 0.32, "Au 5d": 0.28, "P 3p": 0.42}}, "ground_state": {"method": "r²SCAN", "program": "our DFT code", "energy_above_hull_meV_per_atom": 0, "magnetic_order": "none"}, "notes_on_the_results": {"notes": ["Within 1.5 eV of the Fermi level the density of states, per eV and atom and averaged over about 0.1 eV, is highest (2.03) at the lower end of that range. Within 1.5 eV of the Fermi level it is lowest (0.23) at +1.25 eV."]}, "run_times": {"this_property": ["Our DFT code, r²SCAN single point with density of states (7 atoms, 405 k-points, 2,890-point k-mesh for the density of states): 39 s on 4 vCPUs (AMD EPYC)."]}}